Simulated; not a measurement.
{"series": "Ions by the loss of Cl from LuClₙ, in the gas", "what_changes": "the number of Cl ligands, n", "about": "These values are gathered from the members' own records, and the series may have further members that aren't given here. A pair of members is compared in the methods that have both. The methods disagree on it if two put it in opposite orders, each by more than any stated margin, and it's otherwise too close to tell if one is within that margin. Signs are counted likewise. A percentage is null where the mean size is within the margin. Agreement between methods doesn't show that they're right.", "quantities": [{"quantity": "the threshold at 0 K of dissociative attachment, with the electron on what is lost, in eV", "methods_and_checks": ["A threshold is the least energy that an electron has to bring for the parts at rest, with no barrier or resonance calculated, and a negative one means that the step gives out energy. Single points in PySCF, in a triple-zeta basis with diffuse functions (quadruple zeta for CCSD(T)), on ωB97X-D3(BJ) structures, with a shared spin–orbit shift and, unless the value is vertical, zero-point energy. A member may never have been made. Each ion has the lowest form that any start reached. Other isomers weren't searched for, and may lie lower. Thresholds of attachment aren't checked against measurements."], "members": [{"member": "e⁻ + LuCl → Lu + Cl⁻", "note": "The spin–orbit shift, which is only rough for a transition metal's ions, is 0.12 eV for this value. One determinant may give only part of the spin–orbit lowering of the free Lu, so thresholds that produce it may be too high.", "ωB97M-V": 2.06, "PBE0-D3(BJ)": 2.01, "r²SCAN-D4": 1.91, "B2GP-PLYP-D3(BJ)": 2.21, "CCSD(T)": 2.13}, {"member": "e⁻ + LuCl2 → LuCl + Cl⁻", "ωB97M-V": 0.75, "PBE0-D3(BJ)": 1.03, "r²SCAN-D4": 1.29, "B2GP-PLYP-D3(BJ)": 0.86, "CCSD(T)": 0.81}, {"member": "e⁻ + LuCl3 → LuCl2 + Cl⁻", "ωB97M-V": 1.64, "PBE0-D3(BJ)": 1.58, "r²SCAN-D4": 1.66, "B2GP-PLYP-D3(BJ)": 1.62, "CCSD(T)": 1.63}], "agreement": {"margin": 0.05, "all methods": {"on_each_member's_sign": {"agree": 3, "disagree": 0}, "on_each_pair's_order": {"agree": 3, "disagree": 0}}, "PBE0-D3(BJ) against ωB97M-V": {"on_each_member's_sign": {"agree": 3, "disagree": 0}, "on_each_pair's_order": {"agree": 3, "disagree": 0}, "mean_difference": 0.0567, "mean_absolute_difference_as_percent_of_the_mean_size": 8.8, "mean_absolute_difference_in_changes_between_members_as_percent_of_their_mean_size": 26.0}, "r²SCAN-D4 against ωB97M-V": {"on_each_member's_sign": {"agree": 3, "disagree": 0}, "on_each_pair's_order": {"agree": 3, "disagree": 0}, "mean_difference": 0.137, "mean_absolute_difference_as_percent_of_the_mean_size": 16.0, "mean_absolute_difference_in_changes_between_members_as_percent_of_their_mean_size": 52.7}, "B2GP-PLYP-D3(BJ) against ωB97M-V": {"on_each_member's_sign": {"agree": 3, "disagree": 0}, "on_each_pair's_order": {"agree": 3, "disagree": 0}, "mean_difference": 0.08, "mean_absolute_difference_as_percent_of_the_mean_size": 6.3, "mean_absolute_difference_in_changes_between_members_as_percent_of_their_mean_size": 13.0}, "CCSD(T) against ωB97M-V": {"on_each_member's_sign": {"agree": 3, "disagree": 0}, "on_each_pair's_order": {"agree": 3, "disagree": 0}, "mean_difference": 0.04, "mean_absolute_difference_as_percent_of_the_mean_size": 3.1, "mean_absolute_difference_in_changes_between_members_as_percent_of_their_mean_size": 6.1}}}, {"quantity": "the threshold at 0 K of dissociative ionisation, in eV", "methods_and_checks": ["A threshold is the least energy that an electron has to bring for the parts at rest, with no barrier or resonance calculated, and a negative one means that the step gives out energy. Single points in PySCF, in a triple-zeta basis with diffuse functions (quadruple zeta for CCSD(T)), on ωB97X-D3(BJ) structures, with a shared spin–orbit shift and, unless the value is vertical, zero-point energy. A member may never have been made. Each ion has the lowest form that any start reached. Other isomers weren't searched for, and may lie lower. The check that follows covers only the members that are marked as within it. On 16 measured thresholds of dissociative ionisation (of halomethanes, three hydrides and three carbonyls), ωB97M-V is off by a mean of 0.25 eV (2.1%), which passes the limit of 3% that was set beforehand, as do its trends."], "members": [{"member": "e⁻ + LuCl → Lu⁺ + Cl + 2 e⁻", "ωB97M-V": 10.91, "PBE0-D3(BJ)": 11.07, "r²SCAN-D4": 11.37, "B2GP-PLYP-D3(BJ)": 10.87, "CCSD(T)": 10.86}, {"member": "e⁻ + LuCl2 → LuCl⁺ + Cl + 2 e⁻", "ωB97M-V": 11.57, "PBE0-D3(BJ)": 11.51, "r²SCAN-D4": 11.68, "B2GP-PLYP-D3(BJ)": 11.4, "CCSD(T)": 11.46}, {"member": "e⁻ + LuCl3 → LuCl2⁺ + Cl + 2 e⁻", "ωB97M-V": 12.18, "PBE0-D3(BJ)": 12.1, "r²SCAN-D4": 12.19, "B2GP-PLYP-D3(BJ)": 12.14, "CCSD(T)": 12.12}], "agreement": {"margin": 0.05, "all methods": {"on_each_member's_sign": {"agree": 3, "disagree": 0}, "on_each_pair's_order": {"agree": 3, "disagree": 0}}, "PBE0-D3(BJ) against ωB97M-V": {"on_each_member's_sign": {"agree": 3, "disagree": 0}, "on_each_pair's_order": {"agree": 3, "disagree": 0}, "mean_difference": 0.00667, "mean_absolute_difference_as_percent_of_the_mean_size": 0.9, "mean_absolute_difference_in_changes_between_members_as_percent_of_their_mean_size": 18.9}, "r²SCAN-D4 against ωB97M-V": {"on_each_member's_sign": {"agree": 3, "disagree": 0}, "on_each_pair's_order": {"agree": 3, "disagree": 0}, "mean_difference": 0.193, "mean_absolute_difference_as_percent_of_the_mean_size": 1.7, "mean_absolute_difference_in_changes_between_members_as_percent_of_their_mean_size": 35.4}, "B2GP-PLYP-D3(BJ) against ωB97M-V": {"on_each_member's_sign": {"agree": 3, "disagree": 0}, "on_each_pair's_order": {"agree": 3, "disagree": 0}, "mean_difference": -0.0833, "mean_absolute_difference_as_percent_of_the_mean_size": 0.7, "mean_absolute_difference_in_changes_between_members_as_percent_of_their_mean_size": 10.2}, "CCSD(T) against ωB97M-V": {"on_each_member's_sign": {"agree": 3, "disagree": 0}, "on_each_pair's_order": {"agree": 3, "disagree": 0}, "mean_difference": -0.0733, "mean_absolute_difference_as_percent_of_the_mean_size": 0.6, "mean_absolute_difference_in_changes_between_members_as_percent_of_their_mean_size": 4.7}}}, {"quantity": "the threshold at 0 K of dissociative attachment, with the electron on what remains, in eV", "methods_and_checks": ["A threshold is the least energy that an electron has to bring for the parts at rest, with no barrier or resonance calculated, and a negative one means that the step gives out energy. Single points in PySCF, in a triple-zeta basis with diffuse functions (quadruple zeta for CCSD(T)), on ωB97X-D3(BJ) structures, with a shared spin–orbit shift and, unless the value is vertical, zero-point energy. A member may never have been made. Each ion has the lowest form that any start reached. Other isomers weren't searched for, and may lie lower. Thresholds of attachment aren't checked against measurements."], "members": [{"member": "e⁻ + LuCl2 → LuCl⁻ + Cl", "ωB97M-V": 4.15, "PBE0-D3(BJ)": 4.11, "r²SCAN-D4": 4.3, "B2GP-PLYP-D3(BJ)": 4.15, "CCSD(T)": 3.95}, {"member": "e⁻ + LuCl3 → LuCl2⁻ + Cl", "ωB97M-V": 3.39, "PBE0-D3(BJ)": 3.48, "r²SCAN-D4": 3.76, "B2GP-PLYP-D3(BJ)": 3.41, "CCSD(T)": 3.34}], "agreement": {"margin": 0.05, "all methods": {"on_each_member's_sign": {"agree": 2, "disagree": 0}, "on_each_pair's_order": {"agree": 1, "disagree": 0}}, "PBE0-D3(BJ) against ωB97M-V": {"on_each_member's_sign": {"agree": 2, "disagree": 0}, "on_each_pair's_order": {"agree": 1, "disagree": 0}, "mean_difference": 0.025, "mean_absolute_difference_as_percent_of_the_mean_size": 1.7, "mean_absolute_difference_in_changes_between_members_as_percent_of_their_mean_size": 17.1}, "r²SCAN-D4 against ωB97M-V": {"on_each_member's_sign": {"agree": 2, "disagree": 0}, "on_each_pair's_order": {"agree": 1, "disagree": 0}, "mean_difference": 0.26, "mean_absolute_difference_as_percent_of_the_mean_size": 6.9, "mean_absolute_difference_in_changes_between_members_as_percent_of_their_mean_size": 28.9}, "B2GP-PLYP-D3(BJ) against ωB97M-V": {"on_each_member's_sign": {"agree": 2, "disagree": 0}, "on_each_pair's_order": {"agree": 1, "disagree": 0}, "mean_difference": 0.01, "mean_absolute_difference_as_percent_of_the_mean_size": 0.3, "mean_absolute_difference_in_changes_between_members_as_percent_of_their_mean_size": 2.6}, "CCSD(T) against ωB97M-V": {"on_each_member's_sign": {"agree": 2, "disagree": 0}, "on_each_pair's_order": {"agree": 1, "disagree": 0}, "mean_difference": -0.125, "mean_absolute_difference_as_percent_of_the_mean_size": 3.3, "mean_absolute_difference_in_changes_between_members_as_percent_of_their_mean_size": 19.7}}}]}